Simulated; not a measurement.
{"formula": "HfCoSb", "space_group": "F-43m", "property": "the elastic constants, and the bulk, shear and Young's moduli", "method": {"name": "small strains, starting from the crystal as relaxed in AM05", "program": "VASP 6.6.1", "run_in": "AM05", "as_run": ["VASP strained the relaxed crystal, in AM05."], "in_general": "The cell is strained slightly along each independent direction, its atoms are relaxed, and the elastic constants are read from the stresses, in the ground state's own method and magnetic order. The moduli are Hill's means for a dense polycrystal at 0 K. They say how a perfect crystal gives at first, and nothing of when it yields or breaks. Our DFT code, VASP or ABINIT gives the forces and stresses, and our own scripts fit the constants to them. Outside our DFT code they also relax the atoms, and they correct VASP's stress for its cutoff."}, "notes": ["VASP strained the relaxed crystal, in AM05."], "structure": {"cell": {"a": 5.984}, "sites": [["Hf", "4a", 0, 0, 0], ["Co", "4c", 0.25, 0.25, 0.25], ["Sb", "4b", 0.5, 0.5, 0.5]], "relaxed_in": "AM05", "starting_structure": "a calculated one from the Open Quantum Materials Database"}, "values": {"bulk_modulus_in_GPa": 157, "shear_modulus_in_GPa": 91, "Young's_modulus_in_GPa": 230}, "notes_on_the_results": {"notes": ["Elastic constants in GPa (atoms relaxed under strains of about 1%): C₁₁ = 304, C₁₂ = 83.2, C₄₄ = 80.5.", "A polycrystal, by Hill's mean: bulk modulus 157 GPa, shear modulus 91.4 GPa, Young's modulus 230 GPa, Poisson's ratio 0.26."]}, "run_times": {"this_calculation": ["The learned potential PET-OMat, finite-difference Hessian to precondition DFT's relaxation, 2 runs (3 atoms): 11 s each on 4 vCPUs (AMD EPYC).", "VASP, AM05 relaxation in a fixed cell for the elastic constants, 2 runs (3 atoms, 7×7×7 k-mesh, 2 steps): 44 to 45 s each on 16 vCPUs (AMD EPYC).", "Together these used 25 vCPU-minutes."]}}